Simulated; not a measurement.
{"formula": "Ca2AuSi", "space_group": "P2_1/m", "property": "Bader charges", "method": {"name": "r²SCAN, with Bader's analysis of the density", "program": "our DFT code", "known_error": "In our tests on over 100 crystals, our DFT code's and VASP's mean charges of an element differed by 0.01 e in the median, and by about 0.3 e at most, in perchlorates, where our DFT code's match a calculation with all the electrons."}, "notes": ["A Bader charge is not an oxidation state: in a salt it's usually smaller, and in an alloy it also counts how the atoms share the space.", "Our own script averages the atoms' charges, and gives any maximum of the density on a bond between two like atoms of a non-metal or metalloid to those atoms.", "Electrons between the atoms, as in an electride, count as an atom's unless the density has a maximum there.", "The values leave out spin–orbit coupling."], "structure": {"cell": {"a": 5.732, "b": 4.428, "c": 8.282, "beta": 108.17}, "sites": [["Ca", "2e", 0.2121, 0.25, 0.4223], ["Ca", "2e", 0.7188, 0.25, 0.9331], ["Au", "2e", 0.1669, 0.25, 0.7784], ["Si", "2e", 0.653, 0.25, 0.285]], "relaxed_in": "r²SCAN", "starting_structure": "a calculated one from the Alexandria database"}, "values": {"mean_charges_e": {"Ca": 1.38, "Au": -1.62, "Si": -1.15}, "mean_basin_volumes_Å3": {"Ca": 15.2, "Au": 36.1, "Si": 33.4}}, "ground_state": {"method": "r²SCAN", "program": "our DFT code", "energy_above_hull_meV_per_atom": 62, "magnetic_order": "none"}, "run_times": {"this_property": ["Our DFT code, r²SCAN single point with Bader charges (8 atoms, 480 k-points): 10 s on 16 vCPUs (AMD EPYC)."]}}